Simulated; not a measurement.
{"formula": "Zn2NiAsO6", "space_group": "C2/c", "property": "electronic permittivity and Born charges", "method": {"name": "HSE06 perturbation theory, with the ions held, on the structure from r²SCAN+U (U = 2.4 eV on Ni), in its magnetic order", "program": "dft", "known_error": "In our tests of HSE06 on 15 magnetic insulators, beside four in which it gave no value or didn't finish, the electronic permittivity was typically 6% from the measured one, and no crystal's mean error was much over 10%, except in two compounds of Eu, whose values were 20 and 51% too high."}, "notes": ["The indices and the reflectance, at normal incidence, hold well below the gap and above the vibrations, and the polarisability is by Clausius and Mossotti's relation. A single permittivity is a mean over directions, and the single index and the reflectance follow from the mean electronic permittivity. The principal indices are listed lowest first, and the birefringence is their spread.", "Tensors have x along a and y in the plane of a and b, and a Born tensor is that of the atom at its site's listed position, with a row for each direction of the field. An element's sites are numbered in the structure's order.", "The structure's stability wasn't tested in HSE06.", "The remaining notes are on the crystal's structure and ground state.", "In our tests on oxides, the gap in r²SCAN with a U missed measured ones by 0.5 eV on average, and was about as often too wide as too narrow.", "r²SCAN+U can choose the wrong magnetic order, or give one to a crystal that really has none."], "caution": "Some of these results are doubtful; see the notes after them.", "structure": {"cell": {"a": 9.446, "b": 8.492, "c": 5.14, "beta": 94.99}, "sites": [["Zn", "8f", 0.1855, 0.0987, 0.291], ["Ni", "4e", 0, 0.4162, 0.25], ["As", "4e", 0, 0.7582, 0.25], ["O", "8f", 0.0992, 0.2629, 0.0743], ["O", "8f", 0.1063, 0.4137, 0.6253], ["O", "8f", 0.1262, 0.1065, 0.6457]], "relaxed_in": "r²SCAN+U (U = 2.4 eV on Ni)", "starting_structure": "a calculated one from the Alexandria database"}, "values": {"electronic_permittivity": 4.56, "refractive_index": 2.13, "principal_refractive_indices": [1.946, 2.193, 2.253], "birefringence": 0.308, "reflectance_below_the_gap": 0.131, "electronic_polarisability_Å3_per_formula_unit": 13.3, "electronic_permittivity_tensor": [[3.92, 0, -0.34], [0, 5.08, 0], [-0.34, 0, 4.68]], "born_charges_e": [{"site": "Zn", "mean": 2.38, "tensor": [[2.57, -0.05, 0.13], [-0.37, 2.51, 0.04], [-0.01, -0.05, 2.08]]}, {"site": "Ni", "mean": 2.3, "tensor": [[1.36, 0, -0.28], [0, 2.67, 0], [-0.23, 0, 2.88]]}, {"site": "As", "mean": 4.64, "tensor": [[3.32, 0, -0.52], [0, 5.13, 0], [0.54, 0, 5.47]]}, {"site": "O1", "mean": -1.87, "tensor": [[-1.3, 0.46, -0.18], [0.62, -1.89, -0.24], [-0.16, -0.44, -2.41]]}, {"site": "O2", "mean": -1.83, "tensor": [[-1.77, 0.18, -0.01], [0.43, -1.92, -0.14], [-0.22, 0.06, -1.81]]}, {"site": "O3", "mean": -2.15, "tensor": [[-1.84, 0.64, 0.46], [0.83, -2.59, -0.24], [0.24, 0, -2.03]]}]}, "ground_state": {"method": "r²SCAN+U", "program": "dft", "energy_above_hull_meV_per_atom": 18, "magnetic_order": "antiferromagnetic"}, "notes_on_the_results": {"notes": ["Where the gap without exact exchange is narrow or closed, as it is here, HSE06's electronic permittivity can be far off."]}, "run_times": {"this_property": ["HSE06 single point (40 atoms, 24 k-points, spin-polarised): 17 min on 16 vCPUs (AMD EPYC).", "HSE06 DFPT permittivity and Born charges with their ground state (40 atoms, 24 k-points, further k-points of its own for the field's response, spin-polarised): 24 min on 32 vCPUs (AMD EPYC).", "Together these used 17 vCPU-hours."]}}